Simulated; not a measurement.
{"formula": "ScRhSb", "space_group": "F-43m", "property": "Bader charges", "method": {"name": "r²SCAN, with Bader's analysis of the density", "program": "our DFT code", "known_error": "In our tests on over 100 crystals, our DFT code's and VASP's mean charges of an element differed by 0.01 e in the median, and by about 0.3 e at most, in perchlorates, where our DFT code's match a calculation with all the electrons."}, "notes": ["A Bader charge is not an oxidation state: in a salt it's usually smaller, and in an alloy it also counts how the atoms share the space.", "Our own script averages the atoms' charges, and gives any maximum of the density on a bond between two like atoms of a non-metal or metalloid to those atoms.", "Electrons between the atoms, as in an electride, count as an atom's unless the density has a maximum there.", "The values leave out spin–orbit coupling."], "structure": {"cell": {"a": 6.285}, "sites": [["Sc", "4a", 0, 0, 0], ["Rh", "4c", 0.25, 0.25, 0.25], ["Sb", "4b", 0.5, 0.5, 0.5]], "relaxed_in": "r²SCAN", "starting_structure": "a calculated one, made by putting other elements into a structure from the Materials Project or the Crystallography Open Database and relaxing it with the learned potential PET-OMat"}, "values": {"mean_charges_e": {"Sc": 1.61, "Rh": -1.28, "Sb": -0.33}, "mean_basin_volumes_Å3": {"Sc": 11.3, "Rh": 23.2, "Sb": 27.6}}, "ground_state": {"method": "r²SCAN", "program": "our DFT code", "energy_above_hull_meV_per_atom": 0, "magnetic_order": "none"}, "run_times": {"this_property": ["Our DFT code, r²SCAN single point with Bader charges (3 atoms, 15×15×15 k-mesh): 9 s on 4 vCPUs (AMD EPYC)."]}}